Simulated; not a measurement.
{"formula": "ZnMo2O7", "space_group": "P2_1", "property": "Seebeck coefficient against doping and temperature", "of": {"carriers": "holes"}, "method": {"name": "Boltzmann equation at a constant relaxation time, on HSE06's bands with spin–orbit coupling, as our own script fitted them to its levels and r²SCAN's", "program": "The DFT code and BoltzTraP2 26.3.1", "known_error": "In our only tests with gaps over 1 eV in r²SCAN, on three oxides and TiCoSb, whose gaps reach 2.2 eV, it fell short of all 14 measured coefficients, typically by a third."}, "notes": ["BoltzTraP2 interpolated the bands from 187 k-points that symmetry leaves distinct, and misses further points near the edges by about 3 meV.", "Each mass is that of one parabolic band with as many holes and the same conductivity or Seebeck coefficient.", "The values without an axis are for grains of all orientations side by side. In so low a symmetry the axes are the conductivity's principal ones, which are found anew at each doping and temperature.", "While one sign of carrier conducts, the coefficient depends on how the relaxation time changes with energy, and not on its length. The second set of values has scattering in proportion to the density of states, which in doped crystals missed measurements by more, nearly always falling short, and sometimes had the wrong sign.", "Doping only moves the Fermi level in the static crystal's bands, which is crude at 10²¹ per cm³. Phonon drag and polarons are left out, and whether the crystal can be so doped or so heated isn't calculated.", "The remaining notes are on the crystal's structure and ground state.", "In a wide-gap oxide of Ti, V, Nb, Ta, Mo or W, the gap in r²SCAN is typically 0 to 15% below the measured edge of absorption, by our tests."], "caution": "Some of these results are doubtful; see the notes after them.", "values": {"net_doping_per_cm3": [1e+18, 1e+19, 1e+20, 1e+21], "seebeck_coefficient_microvolt_per_K": {"300 K": [717, 519, 323, 149], "600 K": [804, 605, 408, 214], "900 K": [842, 643, 445, 248]}, "seebeck_coefficient_with_scattering_by_density_of_states_microvolt_per_K": {"300 K": [644, 446, 252, 88], "600 K": [745, 547, 350, 163], "900 K": [796, 598, 400, 206]}, "seebeck_coefficient_by_axis_microvolt_per_K": {"best conducting": {"300 K": [704, 506, 310, 136], "600 K": [791, 593, 395, 203], "900 K": [833, 634, 436, 240]}, "second": {"300 K": [740, 542, 347, 172], "600 K": [822, 623, 425, 229], "900 K": [852, 653, 455, 256]}, "third": {"300 K": [713, 514, 317, 135], "600 K": [795, 597, 399, 206], "900 K": [841, 643, 445, 249]}}, "conductivity_over_relaxation_time_1e18_per_ohm_m_s": {"300 K": [0.0065, 0.065, 0.64, 5.7], "600 K": [0.0048, 0.048, 0.48, 4.5], "900 K": [0.0037, 0.037, 0.36, 3.5]}, "conductivity_over_relaxation_time_by_axis_1e18_per_ohm_m_s": {"best conducting": {"300 K": [0.011, 0.11, 1.1, 9.0], "600 K": [0.0073, 0.073, 0.72, 6.6], "900 K": [0.0053, 0.053, 0.52, 4.9]}, "second": {"300 K": [0.0065, 0.065, 0.64, 6.4], "600 K": [0.0057, 0.057, 0.57, 5.6], "900 K": [0.0046, 0.046, 0.46, 4.5]}, "third": {"300 K": [0.0021, 0.021, 0.21, 1.8], "600 K": [0.0015, 0.015, 0.15, 1.3], "900 K": [0.0011, 0.011, 0.11, 1.0]}}, "fermi_level_below_the_valence_band_top_eV": {"300 K": [-0.15, -0.09, -0.03, 0.05], "600 K": [-0.37, -0.25, -0.13, 0.0], "900 K": [-0.61, -0.43, -0.25, -0.06]}, "conductivity_mass_in_electron_masses": {"300 K": [4.3, 4.3, 4.4, 4.9], "600 K": [5.8, 5.8, 5.9, 6.3], "900 K": [7.7, 7.7, 7.7, 8.2]}, "seebeck_mass_in_electron_masses": {"300 K": [5.6, 5.6, 5.7, 6.1], "600 K": [5.5, 5.5, 5.5, 5.4], "900 K": [4.9, 4.9, 4.9, 4.8]}, "highest_power_factor_over_relaxation_time_1e10_W_per_m_K2_s": {"300 K": 13, "600 K": 21, "900 K": 21}, "doping_at_that_power_factor_per_cm3": {"300 K": 1e+21, "600 K": 1e+21, "900 K": 1e+21}, "seebeck_coefficient_at_that_power_factor_microvolt_per_K": {"300 K": 149, "600 K": 214, "900 K": 248}, "gap_of_these_bands_eV": 4.8}, "structure": {"cell": {"a": 5.778, "b": 6.859, "c": 8.021, "beta": 109.59}, "sites": [["Zn", "2a", -0.1157, 0, 0.1164], ["Mo", "2a", 0.0175, 0.5234, 0.289], ["Mo", "2a", 0.5367, 0.4662, 0.714], ["O", "2a", 0.02, 0.4342, 0.0816], ["O", "2a", 0.1997, 0.0982, 0.2811], ["O", "2a", 0.1888, 0.8834, 0.6582], ["O", "2a", 0.1098, 0.2589, 0.7372], ["O", "2a", 0.304, 0.491, 0.4921], ["O", "2a", 0.3637, 0.7299, 0.2418], ["O", "2a", 0.4374, 0.5592, 0.8848]], "relaxed_in": "r²SCAN", "starting_structure": "a calculated one from the Materials Project"}, "ground_state": {"method": "r²SCAN", "program": "dft", "energy_above_hull_meV_per_atom": 70, "magnetic_order": "none"}, "notes_on_the_results": {"notes": ["The bands are r²SCAN's, corrected by a fit to HSE06's own levels at 38 k-points. Near the edges the fit misses a point that is left out of it by about 4 meV, on average.", "The bands have a gap of 4.80 eV, against a gap of 3.72 eV in r²SCAN with spin–orbit coupling.", "Within 0.3 eV of their top, the valence bands have maxima at Γ (one valley), at Γ (one valley, 0.09 eV lower), at the zone-boundary point k = (0, 0, 0.5) (one valley, in one spin–orbit branch, 0.11 eV lower), at the zone-boundary point k = (0.5, 0.5, −0.5) (one valley, 0.12 eV lower) and further off at other points. Here k is in the reciprocal axes of the conventional cell. Valleys with a barrier of under 15 meV between them count as one. Where the coupling parts the spins, a valley that is named for a point may lie beside it.", "The highest power factor is sought among the dopings of 10¹⁷ to 10²¹ per cm³ that give the coefficient the carriers' own sign, and leave the Fermi level within 0.5 eV of the gap. At 300, 600 and 900 K it is still rising at one of those limits.", "The remaining notes are on the crystal's structure and ground state.", "The crystal's relaxation moved far from the starting structure."]}, "run_times": {"this_property": ["r²SCAN+SOC single point with band energies, 5 runs (20 atoms, 36 k-points): from 18 s (bands at 8 k-points) to 53 s (bands at 77 k-points) on 16 vCPUs (AMD EPYC), summing to 3.2 min.", "Gaussian-process model of a hybrid's correction to the bands, 3 runs: 2 s each on 4 vCPUs (AMD EPYC), summing to 6 s.", "HSE06+SOC single point with band energies, 3 runs (20 atoms, 18 k-points, light settings): from 2.3 min (bands at 9 k-points) to 2.5 min (bands at 12 k-points) on 32 vCPUs, summing to 7.2 min.", "BoltzTraP2, band interpolation and Boltzmann transport (20 atoms, 44 bands, 187 irreducible k-points): 9 s on 4 vCPUs (AMD EPYC).", "BoltzTraP2, band interpolation and search for valleys (20 atoms, 44 bands, 187 irreducible k-points): 3 s on 4 vCPUs (AMD EPYC).", "Together these used 4.7 vCPU-hours."]}}